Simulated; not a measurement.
{"property": "core-level binding energies and their shifts (XPS)", "surface": "AlN(10-10), with one NH₂ on each top Al and one H on each top N", "species": "What this step leaves on the surface.", "step": "Later ligand exchange, on AlN(10-10), with one NH₂ on each top Al and one H on each top N: first AlEt₃ monomer binds at N–H and loses Et as C₂H₆; and in this step the grafted group loses Et as C₂H₆ to another N–H", "equation": "N–H* + N–AlEt₂* → (N)₂AlEt* + C₂H₆", "notation": "A star marks what is bound to the surface. The atoms before a grafted atom count the surface's hydrogens that its ligands have taken, and it may be bonded to more. Et is ethyl.", "molecules": ["AlEt₃, triethylaluminium", "C₂H₆, ethane"], "structure_from": "r²SCAN+rVV10 in our DFT code relaxed it, after a search with a learned potential. In that functional the step's energy is +0.18 eV, where a negative one is downhill. That doesn't show that the step occurs, and the product may have lower forms.", "series": ["Core levels after a step on several surfaces: first AlEt₃ monomer binds at X–H and loses Et as C₂H₆; and in this step the grafted group loses Et as C₂H₆ to another X–H, changing the surface", "Core levels after a step on AlN(10-10), with one NH₂ on each top Al and one H on each top N: first AlL₃ binds at N–H and loses L as HL; and in this step the grafted group loses L as HL to another N–H, changing the ligand L", "Core levels after a step on AlN(10-10), with one NH₂ on each top Al and one H on each top N: AlEt₃ monomer loses one Et after another, the first as it arrives from the gas, changing the number of ligands already lost"], "slab": "The slab was cut from the bulk crystal, with 4 bilayers and the same ending on its back. That and the lowest 2 bilayers are held. The best arrangements from annealing with the learned potential PET-MAD-S were at most 0.01 eV lower in DFT. Here its cell has 49 Al, 60 N, 39 H and 2 C in all, on 0.93 nm², which makes 1.08 of the added species per nm².", "definition": "A binding energy is the energy that takes one electron out of that atom's core shell, with the other electrons relaxed and the nuclei held, as in the main line of an X-ray photoelectron spectrum (XPS). It counts from the clean face's vacuum level, with the substrate's own lines held where they are on the clean face, as spectra are aligned in practice. A measured spectrum counts from the sample's Fermi level, and so lies several eV lower, so it's the distances between the lines here, the substrate's included, that compare with one. A shift is this line less the other, so that a positive one is a higher binding energy. Its initial-state part is the change in the depth of the shell's Kohn–Sham level without a hole, and its final-state part is the rest, which is negative where the hole is better screened. Satellites, multiplets and vibrations are left out.", "method": "Plane-wave PAW DFT in VASP 6.6.1, in r²SCAN, HSE06 and PBEsol, all on that one structure, with a cutoff of 450 eV, real-space projectors, Gaussian smearing of 0.05 eV, the Γ point, and the Coulomb kernel cut off across the vacuum. The PAW files are Al_GW, N_GW, H and C. Each energy is the difference of two self-consistent total energies, with and without the hole (ΔSCF). The hole is spherical and has no spin, and the rest of the core is frozen. The runs have no spin. The electron leaves the slab. Our own classical correction turns the thin slab, with a hole in every cell, into a thick solid with one hole. It treats the hole as a charge in a layered dielectric (after Komsa and Pasquarello, Phys. Rev. Lett. 110, 095505, 2013), whose permittivity is the slab's own answer to a field in r²SCAN. With a hole the bands' fillings are held, with few or no empty bands, so VASP's warnings of too few bands and of their order are expected. The energy is minimised until a step gains under 3 meV, or for at most 16 steps (twice, if those still gain over 30), in PBEsol from the ground state's orbitals, and then in each other functional from the last one's. That aims at the state which grows out of the ground state, though where the hole pulls an empty level down, electrons can drift into it. Charges are Bader's, from critic2, and count the hole's own. They're only a rough guide to a shift, since a hole makes its atom's basin swell, and the border between two atoms of one element moves easily. So a species' gain of Bader electrons overstates what the hole draws from the slab, most of all where its atom is bonded to the surface. A bond here is a distance within about 0.4 Å of the sum of two covalent radii. For H that is 0.3 Å, so a line's fragment may be named without an H that bridges to the surface.", "scale": "The calculation gives only differences, so each functional is made to match one measured line of each element, which no shift depends on: Al 2p3/2 at 72.7 eV from the Fermi level in aluminium (as given by Preobrajenski et al., 2021), with HSE06 made to match r²SCAN on AlCl3 gas instead; C 1s at 290.84 eV in CH4 gas (as given by Wang and Chong, 2025); N 1s at 405.52 eV in NH3 gas (as given by Jana and Herbert, 2023). ", "known_errors": "Our lab check was on OH, water and small molecules on oxides, half of them on TiO₂. r²SCAN missed 14 measured shifts between two lines of one element in one sample by 0.30 eV on average, or 11% of their mean size (HSE06 by 0.31 eV and PBEsol by 0.29 eV), and by 1.1 at most, and had the right sign in 14 of the 14 of 0.2 eV or more. It missed 4 distances between lines of unlike elements by 0.34 eV on average, or 0.16% (HSE06 by 0.26 eV and PBEsol by 0.53 eV), and by 0.5 at most. That met our own marks. It had no case like this one, with such a species on this sort of substrate, so these values' errors may be larger. The scale of Al is set in a metallic crystal, and carries over to other materials less well. On such scales r²SCAN's binding energies of gases were off from measurements by -0.1 to +0.1 eV for Sn, -1.2 to -0.3 eV for Ti, -1.1 to -0.3 eV for Cr, +0.3 to +0.4 eV for Fe and +0.2 to +0.9 eV for Co (at most 0.3%), and no other element was tested. A distance between such a line and another element's has that error too, and shifts between like compounds should be surer. On the molecules by which we chose the PAW files, r²SCAN's shifts differed on average from those of all-electron PySCF, whose whole core relaxes, by 0.15 eV for Al (6%; 6 molecules; 0.09 eV in the final-state part alone), 0.05 eV for C (1%; 10 molecules; 0.03 eV in the final-state part alone) and 0.04 eV for N (1%; 8 molecules; 0.02 eV in the final-state part alone). In tests on a few insulators and semiconductors, a line moved by 0.03 eV on average and 0.16 at most with the holes twice as far apart, at the same coverage (21 holes, in PBEsol); by 0.03 eV on average and 0.10 at most with a thicker slab (9 holes, in PBEsol); by 0.01 eV on average and 0.08 at most with a finer k-mesh (15 holes, in PBEsol); by 0.03 eV on average and 0.13 at most with a cutoff of 600 eV and exact projectors (9 holes, in r²SCAN). Between our thin slabs of one compound, the distance of the substrate's own lines from each other varies by up to about 0.4 eV (0.7 in SrTiO₃). No shift of a surface species from a free molecule was checked against measurements, and such a one also has the error of the face's vacuum level. The lines are for this coverage, and include the field of the species in the other cells. In three PBEsol tests outside metals, a quarter of the coverage moved a line by 0.14 to 0.37 eV, or 14 to 27% of the species' change to the vacuum level. A line also depends on its structure: bonds 0.02 Å shorter moved one molecule's Hf 4f by 0.22 eV.", "substrate": {"about": "Its own lines are of a hole on one atom near the clean slab's middle, which is only 6 Å under its outermost atoms, moved by their initial-state shifts to the mean of that element's atoms there.", "binding_energy_eV": {"Al 2p3/2": {"r²SCAN": 77.44, "HSE06": 77.36, "PBEsol": 77.21}, "N 1s": {"r²SCAN": 400.87, "HSE06": 400.94, "PBEsol": 400.94}}, "electronic_permittivity_in_the_slab's_middle_in_r²SCAN": 4.1, "change_of_the_vacuum_level_from_the_clean_face's_in_r²SCAN_eV": 0.09}, "lines": [{"line": "Al 2p3/2", "atom": "Al1", "which_is": "Al in C2H5Al, bonded to C, and to 3 N of the surface", "atoms_like_it_with_itself": 1, "bond_lengths_ang": {"C": [1.97], "surface N": [1.91, 1.91, 2.03]}, "height_over_the_clean_face's_outermost_heavy_atom_ang": 0.0, "binding_energy_eV": {"r²SCAN": 77.47, "HSE06": 77.41, "PBEsol": 77.29}, "shifts": [{"from": "the substrate's own line", "eV": {"r²SCAN": 0.03, "HSE06": 0.05, "PBEsol": 0.08}, "initial-state_part_in_r²SCAN_eV": -0.25, "final-state_part_in_r²SCAN_eV": 0.28}, {"from": "free AlEt3's Al bonded to 3 C", "eV": {"r²SCAN": -1.43, "HSE06": -1.47, "PBEsol": -1.59}, "initial-state_part_in_r²SCAN_eV": -0.13, "final-state_part_in_r²SCAN_eV": -1.3}], "in_r²SCAN": {"bader_charge_without_and_with_the_hole_e": [2.35, 2.51], "species'_gain_of_bader_electrons_with_the_hole": 0.54, "correction_for_the_hole's_images_already_included_eV": 3.92}}, {"line": "C 1s", "atom": "C2", "which_is": "C in C2H5Al, bonded to 2 H, C and Al", "atoms_like_it_with_itself": 1, "bond_lengths_ang": {"H": [1.1, 1.1], "C": [1.54], "Al": [1.97]}, "height_over_the_clean_face's_outermost_heavy_atom_ang": 1.8, "binding_energy_eV": {"r²SCAN": 287.94, "HSE06": 287.99, "PBEsol": 288.01}, "shifts": [{"from": "free AlEt3's C bonded to 2 H, C and Al", "eV": {"r²SCAN": -1.42, "HSE06": -1.4, "PBEsol": -1.47}, "initial-state_part_in_r²SCAN_eV": -0.39, "final-state_part_in_r²SCAN_eV": -1.03}], "in_r²SCAN": {"bader_charge_without_and_with_the_hole_e": [-0.63, -1.3], "species'_gain_of_bader_electrons_with_the_hole": 0.15, "correction_for_the_hole's_images_already_included_eV": 4.23}}, {"line": "C 1s", "atom": "C3", "which_is": "C in C2H5Al, bonded to 3 H and C", "atoms_like_it_with_itself": 1, "bond_lengths_ang": {"H": [1.09, 1.09, 1.1], "C": [1.54]}, "height_over_the_clean_face's_outermost_heavy_atom_ang": 2.2, "binding_energy_eV": {"r²SCAN": 289.1, "HSE06": 289.12, "PBEsol": 289.05}, "shifts": [{"from": "free AlEt3's C bonded to 3 H and C", "eV": {"r²SCAN": -1.25, "HSE06": -1.23, "PBEsol": -1.32}, "initial-state_part_in_r²SCAN_eV": -0.18, "final-state_part_in_r²SCAN_eV": -1.07}], "in_r²SCAN": {"bader_charge_without_and_with_the_hole_e": [0.04, -1.08], "species'_gain_of_bader_electrons_with_the_hole": 0.11, "correction_for_the_hole's_images_already_included_eV": 4.32}}, {"line": "N 1s", "atom": "N4", "which_is": "surface N bonded to 2 H and Al, and to Al of the species", "atoms_like_it_with_itself": 1, "bond_lengths_ang": {"H": [1.02, 1.03], "Al": [1.89], "species Al": [1.91]}, "hydrogen_bonds": ["donated to N, 1.93 Å from the H"], "height_over_the_clean_face's_outermost_heavy_atom_ang": 0.0, "binding_energy_eV": {"r²SCAN": 402.89, "HSE06": 402.92, "PBEsol": 402.81}, "shifts": [{"from": "the substrate's own line", "eV": {"r²SCAN": 2.02, "HSE06": 1.98, "PBEsol": 1.87}, "initial-state_part_in_r²SCAN_eV": 0.93, "final-state_part_in_r²SCAN_eV": 1.09}], "in_r²SCAN": {"bader_charge_without_and_with_the_hole_e": [-1.73, -1.48], "correction_for_the_hole's_images_already_included_eV": 3.88}}, {"line": "N 1s", "atom": "N5", "which_is": "surface N bonded to H and Al, and to Al of the species", "atoms_like_it_with_itself": 1, "bond_lengths_ang": {"H": [1.02], "Al": [1.85], "species Al": [1.91]}, "hydrogen_bonds": ["accepted from N, 1.93 Å from the H"], "height_over_the_clean_face's_outermost_heavy_atom_ang": -0.2, "binding_energy_eV": {"r²SCAN": 400.73, "HSE06": 400.77, "PBEsol": 400.84}, "shifts": [{"from": "the substrate's own line", "eV": {"r²SCAN": -0.13, "HSE06": -0.17, "PBEsol": -0.11}, "initial-state_part_in_r²SCAN_eV": -0.52, "final-state_part_in_r²SCAN_eV": 0.39}], "in_r²SCAN": {"bader_charge_without_and_with_the_hole_e": [-1.92, -1.51], "correction_for_the_hole's_images_already_included_eV": 3.85}}, {"line": "N 1s", "atom": "N6", "which_is": "surface N bonded to 3 Al, and to Al of the species", "atoms_like_it_with_itself": 1, "bond_lengths_ang": {"Al": [1.88, 1.92, 1.93], "species Al": [2.03]}, "height_over_the_clean_face's_outermost_heavy_atom_ang": -1.6, "binding_energy_eV": {"r²SCAN": 400.98, "HSE06": 401.06, "PBEsol": 401.06}, "shifts": [{"from": "the substrate's own line", "eV": {"r²SCAN": 0.11, "HSE06": 0.12, "PBEsol": 0.11}, "initial-state_part_in_r²SCAN_eV": 0.16, "final-state_part_in_r²SCAN_eV": -0.05}], "in_r²SCAN": {"bader_charge_without_and_with_the_hole_e": [-2.39, -1.77], "correction_for_the_hole's_images_already_included_eV": 3.7}}], "agreement_of_the_functionals": {"shifts_whose_sign_they_agree_on": 6, "shifts_whose_sign_they_disagree_on": 0, "other_shifts_within_0.1_eV_of_zero_in_one_or_more": 1, "their_mean_span": "0.08 eV, or 9% of the shifts' mean size"}, "clean_face's_top_atoms'_binding_energies_in_r²SCAN_eV": ["N bonded to 2 H and Al, 0.0 Å deep: 401.86", "Al bonded to 4 N, 1.7 Å deep: 77.46", "N bonded to H and 3 Al, 1.8 Å deep: 401.85", "N bonded to 4 Al, 2.7 Å deep: 400.91", "Al bonded to 4 N, 2.7 Å deep: 77.59"], "structure": {"about": "In Å, with z along the outward normal. The atoms with lines are numbered, and the rest of the species and the slab's nearest atoms follow.", "cell_ang": [[10.556, 0.0, 0.0], [-4.685, 8.773, 0.0], [0.0, 0.0, 27.0]], "atoms": ["Al1 0.00 0.00 0.00", "C2 0.58 -0.73 1.74", "C3 1.96 -0.20 2.18", "N4 0.29 1.88 -0.04", "N5 -1.90 0.10 -0.19", "N6 1.09 -0.50 -1.64", "H 2.28 -0.59 3.15", "H 2.73 -0.46 1.45", "H 1.96 0.89 2.26", "H 0.55 -1.82 1.80", "H -0.17 -0.40 2.47", "H -2.33 0.02 0.73", "H -0.33 2.30 0.64", "H 1.25 2.21 0.15", "Al -2.81 0.68 -1.69", "Al -0.41 -0.73 -2.74", "Al -0.19 2.24 -1.84", "Al 2.24 0.71 -2.60", "Al 2.09 -2.15 -1.67", "H -1.71 -1.63 -1.02", "H 2.09 -2.56 0.79", "H -5.76 -0.96 0.80", "H -4.22 -1.04 0.27", "H 3.60 -2.61 0.20", "H 0.75 -4.01 0.28", "H -0.81 -3.93 0.74", "N -1.26 0.96 -2.73", "N 2.62 -2.79 -0.03", "N -1.50 -2.06 -1.94", "N 2.84 3.28 0.01", "N 1.46 2.42 -2.68", "H 2.41 3.87 0.71", "H -1.34 4.24 -0.94", "N -1.11 3.86 -1.87", "H 3.80 1.23 -0.84"]}, "run_times": ["the ground state of a slab in VASP, in PBEsol and then r²SCAN and then HSE06, with its answer to a field (150 atoms): 972 s on 16 vCPUs (AMD EPYC).", "a core hole of a slab in VASP, in PBEsol and then r²SCAN and then HSE06, 6 runs (150 atoms): 303 to 804 s each on 16 vCPUs (AMD EPYC)."]}